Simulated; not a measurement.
{"formula": "AgCN4H4", "space_group": "P-1", "property": "lattice thermal conductivity", "of": {"temperature_K": 600}, "method": {"name": "the phonons' Boltzmann equation with three-phonon, four-phonon and isotope scattering, and wave-like tunnelling between branches, on forces from r²SCAN+rVV10", "program": "The DFT code, phono3py 4.13 and FourPhonon 1.3, with our own scripts for the force constants", "known_error": "In our tests near 300 K, some in PBEsol, crystals that were too anharmonic for this method or had imaginary modes came out at 0.3 to 4 times the measured value."}, "notes": ["Wavevectors q are in the reciprocal axes of the conventional cell.", "The remaining notes are on the crystal's structure and ground state.", "r²SCAN makes azides too stable beside N₂. So an azide can seem stable though the real one would release energy by giving off N₂.", "The gap in r²SCAN+rVV10 is typically 20 to 30% too narrow, by our tests."], "caution": "Some of these results are doubtful; see the notes after them.", "structure": {"cell": {"a": 5.626, "b": 5.937, "c": 6.31, "alpha": 67.57, "beta": 73.72, "gamma": 86.89}, "sites": [["Ag", "2i", 0.0712, 0.0669, 0.2413], ["C", "2i", 0.3853, 0.5728, -0.0003], ["N", "2i", 0.1774, 0.4392, 0.2069], ["N", "2i", 0.2057, 0.1759, 0.7732], ["N", "2i", 0.3639, 0.788, 0.4105], ["N", "2i", 0.4222, 0.1913, 0.679], ["H", "2i", 0.0248, 0.5406, 0.2036], ["H", "2i", 0.2163, 0.4263, 0.3593], ["H", "2i", 0.3322, 0.6063, 0.8366], ["H", "2i", 0.4268, 0.7516, -0.0008]], "relaxed_in": "r²SCAN+rVV10", "starting_structure": "a measured one from the Crystallography Open Database"}, "values": {"conductivity_W_per_m_K": null}, "ground_state": {"method": "r²SCAN+rVV10", "program": "dft", "energy_above_hull_meV_per_atom": 302, "magnetic_order": "none"}, "notes_on_the_results": {"notes": ["The conductivity isn't settled, since at 600 K the calculated widths of its phonons are on average 50.3% of their frequencies, counting none as over 100%, and we trust this perturbation theory only up to 8%. Without four-phonon scattering, whose calculated rates are unsure once they are so high, the mean width would be 10.3%. The fitted force constants give no imaginary phonon.", "The solution itself came to 2.42 W/(m K), as a mean over directions. That and the figures below may be far off, and count as no values. In our tests, crystals that were too anharmonic mostly came out at 0.4 to 0.9 times their measured conductivities, but CuI at 4 times. The force constants were fitted to the forces in 142 randomly displaced supercells, with Born charges found by perturbation theory with r²SCAN.", "By direction, the solution came to 3.44 W/(m K) along a, 1.43 along b and 2.53 along c, and its principal values are 1.28, 2.52 and 3.46. The lowest lies 4° from the normal to a and c.", "The heat capacity is 2.92 MJ/(m³ K). In displacements as large as classical thermal motion's, the cubic forces are 24% of the harmonic ones. The strongest bonds set that figure, which says little of a loosely held atom. Over all the modes, most of which carry little heat, the phonons' widths are on average 50.3% of their frequencies, and would be 10.3% without four-phonon scattering. Four-phonon collisions make 62% of the scattering of those that carry the heat.", "Half of the heat is carried by phonons below 29 cm⁻¹, and nine tenths below 111, in a spectrum that reaches 3469 and whose widest gap runs from 2163 to 2983. Half is carried by free paths of over 1.7 nm, in modes that hold 0.43% of the heat capacity. Half is carried by phonons that are faster than 1.6 km/s, and half by those that live longer than 1.00 ps. These medians follow whichever modes still carry the heat, so more scattering can raise them. Those figures are of the mean over directions. In the worst one, half of the heat is carried by modes that hold 0.21% of the heat capacity, and the carriers' velocities have a median component that way of 1.1 km/s, and their lifetimes a median of 1.0 ps. In the best, those are 0.28%, 1.4 km/s and 1.0 ps.", "By frequency, in steps of 20 cm⁻¹ from zero, the shares of the heat are 27, 40, 13, 7, 3, 2, 2, 2 and 1%, with 5% above 180. By branch, counted from the lowest at each wavevector, the first 6 carry 24, 37, 10, 12, 2 and 2%, and the other 54 together 13%.", "These are the 8 modes with the largest shares of the heat on this mesh of 343 wavevectors, each with its number of equivalent wavevectors, its frequency, speed and lifetime, and their joint share: branch 2 at q = (0, 0, 1/7), ×2, 14 cm⁻¹, 2.2 km/s, 6.0 ps, 6.8%; branch 2 at q = (0, 1/7, 1/7), ×2, 18 cm⁻¹, 1.9 km/s, 4.8 ps, 4.5%; branch 1 at q = (0, 0, 1/7), ×2, 12 cm⁻¹, 1.6 km/s, 6.1 ps, 3.7%; branch 2 at q = (1/7, 0, 0), ×2, 18 cm⁻¹, 2.0 km/s, 3.4 ps, 3.6%; branch 2 at q = (0, 1/7, 0), ×2, 19 cm⁻¹, 2.0 km/s, 3.1 ps, 3.1%; branch 3 at q = (0, 0, 1/7), ×2, 29 cm⁻¹, 3.0 km/s, 1.3 ps, 2.9%; branch 1 at q = (1/7, 0, 1/7), ×2, 20 cm⁻¹, 2.1 km/s, 2.2 ps, 2.6%; branch 3 at q = (0, 1/7, 0), ×2, 30 cm⁻¹, 3.2 km/s, 0.85 ps, 2.2%. The modes nearest Γ also stand for the longer waves that the mesh misses, so their shares, and those of the lowest frequencies, depend on the mesh. The four-phonon rates are sampled at random, so the lifetime and share of a mode that is scattered mostly that way can be far off.", "It would be 12% higher without four-phonon scattering, the same with one isotope of each element, and the same by relaxation times, which treat every collision as resisting the flow. Tunnelling between modes gives 96% of it, or 2.3 W/(m K), which is left out of the shares of the heat above. In grains of 100 nm, whose walls scatter every phonon, it is 2.42 W/(m K), or 100% as much. That includes 2.3 W/(m K) of tunnelling, which was calculated again with the walls' scattering added to the modes' widths. Of the heat in those grains, tunnelling aside, half is carried below 30 cm⁻¹ and nine tenths below 115, and the lowest three branches carry 70%. With tunnelling, the conductivity within such a grain is 3.44 W/(m K) along a, 1.42 along b and 2.53 along c. Tunnelling isn't calculated again for the mean values without four-phonon scattering and with one isotope of each element, but is held at 2.3 W/(m K).", "By the fitted force constants, the lowest optical mode at Γ is 43 cm⁻¹, with 95% of its kinetic energy on Ag; and the lowest mode of the waves that double the cell, at q = (1/2, 1/2, 0), is 32 cm⁻¹, moving the atoms mostly along c, with 93% of its kinetic energy on Ag. Under 40 cm⁻¹ the fit can be off by tens of cm⁻¹, and can hide a weak instability. A mode can be low because its atoms are heavy, so these shares needn't show which atom is held most loosely.", "At 600 K its phonons are strongly damped. Heat then also shifts their frequencies, which is left out, and can change the value by a third or more. The widths and the four-phonon share may be too high, and the conductivity too low, since the crystal has stiff bonds, with phonons up to 3469 cm⁻¹, and where such bonds swing, as in a molecular ion, this method can overstate four-phonon scattering. Hydrogen's zero-point motion is large, and its effect on the force constants is left out. In our test, r²SCAN gave LiH 1.5 times its measured conductivity, and NaH 3 times a pressed pellet's.", "A separate calculation of its harmonic spectrum, by frozen waves, found no imaginary mode at its own wavevectors.", "The remaining notes are on the crystal's structure and ground state.", "Its volume ends 10% smaller than in the measured structure from which it began."]}, "run_times": {"this_property": ["Drawing of randomly displaced supercells: 4 s on 4 vCPUs (AMD EPYC).", "r²SCAN+rVV10 single point, 132 runs: from 5 s (100 atoms, 4 k-points) to 15 s (100 atoms, 6 k-points) on 16 vCPUs (AMD EPYC), summing to 19 min.", "r²SCAN+rVV10 single point, 14 runs (60 atoms, 4 k-points): 12 to 17 s each on 4 vCPUs (AMD EPYC), summing to 3.5 min.", "r²SCAN DFPT permittivity and Born charges with their ground state (20 atoms, 48 k-points, further k-points of its own for the field's response): 13 s on 16 vCPUs (AMD EPYC).", "phono3py and FourPhonon, phonon Boltzmann transport with three-phonon scattering and randomly sampled four-phonon processes, after a fit of force constants to given forces (20 atoms, 343 three-phonon q-points): 11 min on 16 vCPUs (AMD EPYC).", "Together these used 8.4 vCPU-hours."]}}